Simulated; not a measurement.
{"formula": "Rb6HgSe4", "space_group": "P6_3mc", "property": "electronic permittivity and Born charges", "method": {"name": "HSE06 perturbation theory, with the ions held, on the structure from r²SCAN+rVV10", "program": "dft", "known_error": "In our tests of HSE06 on 19 crystals without moments, the electronic permittivity was typically 2% from the measured one, and at worst 35% too low."}, "notes": ["The indices and the reflectance, at normal incidence, hold well below the gap and above the vibrations, and the polarisability is by Clausius and Mossotti's relation. A single permittivity is a mean over directions, and the single index and the reflectance follow from the mean electronic permittivity. The principal indices are listed lowest first, and the birefringence is their spread.", "Tensors have x along a and y in the plane of a and b, and a Born tensor is that of the atom at its site's listed position, with a row for each direction of the field. An element's sites are numbered in the structure's order.", "The structure's stability wasn't tested in HSE06.", "The values leave out spin–orbit coupling.", "The remaining notes are on the crystal's structure and ground state.", "The gap in r²SCAN+rVV10 is typically 20 to 30% too narrow, by our tests."], "values": {"electronic_permittivity": 3.8, "refractive_index": 1.95, "principal_refractive_indices": [1.941, 1.941, 1.963], "birefringence": 0.022, "reflectance_below_the_gap": 0.103, "electronic_polarisability_Å3_per_formula_unit": 46.5, "electronic_permittivity_tensor": [[3.77, 0, 0], [0, 3.77, 0], [0, 0, 3.85]], "born_charges_e": [{"site": "Rb1", "mean": 1.09, "tensor": [[1.02, 0.18, -0.08], [0.18, 1.22, 0.04], [-0.19, 0.11, 1.02]]}, {"site": "Rb2", "mean": 1.09, "tensor": [[1.21, -0.3, -0.16], [-0.3, 0.87, 0.09], [-0.06, 0.03, 1.2]]}, {"site": "Hg", "mean": 1.99, "tensor": [[1.95, 0, 0], [0, 1.95, 0], [0, 0, 2.06]]}, {"site": "Se1", "mean": -2.08, "tensor": [[-1.73, 0, 0], [0, -1.73, 0], [0, 0, -2.77]]}, {"site": "Se2", "mean": -2.15, "tensor": [[-2.34, 0.19, -0.28], [0.19, -2.13, 0.16], [-0.26, 0.15, -1.99]]}]}, "structure": {"cell": {"a": 10.73, "c": 8.102}, "sites": [["Rb", "6c", 0.1494, 0.8506, 0], ["Rb", "6c", 0.4756, 0.5244, 0.3185], ["Hg", "2b", "1/3", "2/3", 0.6949], ["Se", "2b", "1/3", "2/3", 0.0345], ["Se", "6c", 0.1931, 0.8069, 0.595]], "relaxed_in": "r²SCAN+rVV10", "starting_structure": "a calculated one from the Materials Project"}, "ground_state": {"method": "r²SCAN+rVV10", "program": "dft", "energy_above_hull_meV_per_atom": 0, "magnetic_order": "none"}, "run_times": {"this_property": ["HSE06 single point (22 atoms, 12 k-points): 54 s on 16 vCPUs (AMD EPYC).", "HSE06 DFPT permittivity and Born charges with their ground state (22 atoms, 12 k-points, further k-points of its own for the field's response): 5.5 min on 32 vCPUs (AMD EPYC).", "Together these used 3.2 vCPU-hours."]}}